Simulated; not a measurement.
{"step": "Ru(acac)(CO)2* → Ru(acac)(CO)* + CO*", "abbreviations": {"acac": "acetylacetonate, C5H7O2"}, "face": "CsCl-type RuSi(110)", "about": "Part of a network of reactions for the thermal atomic layer deposition of RuSi on itself. The slab was cut from the crystal at rev-vdW-DF2's lattice (a = 2.931 Å), and is 6.3 Å thick, with its lowest 50% of atoms held and Ru and Si outermost. In rev-vdW-DF2 it had the lowest surface energy of 8 endings of 5 low-index faces that aren't polar, each in its smallest cell, at chemical potentials midway between those of the film's equilibria with its two neighbouring solids. In rev-vdW-DF2's tests of this slab with Cl, CO and an adatom, a finer k-mesh than the energies' moved an energy of adsorption by up to 0.03 eV (1.5%), a wider cell (where the site was the same) by 0.02 eV (1.1%), and more held layers by 0.04 eV (2.2%), where the percentages are of those energies' mean size. The film is taken to be this form of the crystal, though it may grow in another, or be amorphous.", "method": "Plane-wave PAW DFT in our DFT code. rev-vdW-DF2 made the structures and vibrations, from starts that learned potentials proposed, and r²SCAN+rVV10, optB88-vdW and RPBE are single points on those structures. optB88-vdW is close kin to rev-vdW-DF2, so their agreement shows little, and RPBE has no dispersion, so it binds large fragments too weakly. A star marks what is adsorbed. Each fragment is alone in its cell on a clean face, where a film that grows is crowded and rough. Energies are electronic, with no zero-point energy unless they say so. The slab is Ru56Si56, with its lowest 56 atoms held, in a cell of 1.70 nm² by 25 Å, with a dipole correction. Its k-mesh is 2×2 shifted for structures and 3×3 for energies, which are extrapolated from a Gaussian smearing of 0.2 eV. Each energy had a search for lower electronic states. rev-vdW-DF2's also tested for a magnet, and the other methods have spin only where it found one. Wavenumbers are with the slab held still, so by the reduced mass the stretch of a bond to one of its atoms is too low, by up to about half where that atom is much the lighter. Reactants and products are each at their lowest found, and apart, from runs that aren't among those timed here. Atoms count as bonded within 1.22 times the sum of their covalent radii plus 0.1 Å, and hollows of different stacking aren't told apart.", "search": "The learned potential PET-MAD began 18 scans and 40 guesses with the bonds half made, and refined the lowest, which it also tried at 24 other places. Another learned potential climbed from 32 copies of the lowest tops. DFT tried 3 of the lowest paths, and a lower one may exist. Moves between sites and conformers are taken to be faster than the step. One calculator jumped between all these structures, which is the likely cause of any warning on its trajectory's energy.", "known_errors": ["Against 15 barriers of small molecules on Ru, Rh, Ir and NiAl, derived from measurements (three are those of functionals that match molecular beams, one of them RPBE), the mean absolute error was 0.41 eV (46% of the mean size) in rev-vdW-DF2, 0.50 (55%) in r²SCAN+rVV10, 0.35 (39%) in optB88-vdW and 0.16 (18%) in RPBE. On average rev-vdW-DF2 put the 7 from the gas 0.56 eV (77%) too low, the 5 splittings on the surface 0.29 eV (31%) too low and the 3 recombinations 0.28 eV (22%) too high. In rev-vdW-DF2, 29 differences between them of over 0.2 eV (0.87 on average) were 58% off, and 86% had the right sign. So rev-vdW-DF2 missed our pass mark (0.2 eV and 25%, with differences under 50% off and 85% right in sign). RPBE met it. Trends between faces are barely tested. No measured case had a halogen, a precursor or a large ligand, or was on Mo or a silicide.", "In all 26 whole reactions that were checked against tabulated enthalpies (of metal halides, carbonyls and RuO₄), all four methods put the way from the gaseous precursor to the film too far uphill, by a mean 1.6 to 1.9 eV a molecule (47% to 57% of the mean size). Their spread doesn't show this error, and how it's shared among the steps is unknown.", "A random 162 steps were searched again on PET-MAD alone, about three times as hard and from another seed. In rev-vdW-DF2 its top was over 0.1 eV lower (about 14% of a typical barrier) in 24, and that much higher in 11. Only 10 of the lower ones were converged saddles that lead to the products, and those were at most 0.5 eV lower.", "As a test of the program alone, VASP made r²SCAN+rVV10 single points on the same structures for 1099 steps of smaller fragments without spin. Its barriers differed from our DFT code's by a mean 0.004 eV (0.6% of their mean size), and by at most 0.03."], "outcome": "The top is a saddle that was converged on DFT's forces, with a negative curvature along its mode. DFT relaxations from its two sides gave the structures before and after it. Those could stop at 0.05 eV/Å, so either may be a shelf and no true minimum.", "top_above_the_reactants_eV": {"rev-vdW-DF2": 0.56, "r²SCAN+rVV10": 0.65, "optB88-vdW": 0.47, "RPBE": 0.04, "range": "0.61 eV, 142% of their mean size (0.18 eV without RPBE)"}, "reaction_energy_eV": {"rev-vdW-DF2": -0.08, "r²SCAN+rVV10": -0.13, "optB88-vdW": -0.09, "RPBE": -0.25, "range": "0.17 eV, 124% of their mean size (0.05 eV without RPBE)", "signs": "agree"}, "rates": {"about": "By transition-state theory, at kT/h over the highest in free energy of the top and the two sides, with no tunnelling, diffusion or count of equivalent paths. Where two fragments meet, a constant is per site, and is to be multiplied by both coverages. The adsorbate's atoms vibrate harmonically on a rigid slab, with imaginary modes and those under 50 cm⁻¹ raised to that, which understates the entropy of what is loosely bound.", "°C": [200, 300, 400], "forward": {"rev-vdW-DF2_zero_point_change_to_the_top_eV": -0.01, "rev-vdW-DF2_prefactor_over_the_top_at_300_°C_per_s": "4.9e+13", "log10_rate_constant_per_s": {"rev-vdW-DF2": [7.8, 8.9, 9.6], "r²SCAN+rVV10": [6.9, 8.1, 9.0], "optB88-vdW": [8.7, 9.6, 10.3], "RPBE": [13.0, 13.1, 13.1], "range": [6.1, 5.0, 4.1], "range_without_RPBE": [1.8, 1.5, 1.3]}}, "backward": {"rev-vdW-DF2_zero_point_change_to_the_top_eV": 0.0, "rev-vdW-DF2_prefactor_over_the_top_at_300_°C_per_s": "9.5e+12", "log10_rate_constant_per_s": {"rev-vdW-DF2": [6.2, 7.4, 8.2], "r²SCAN+rVV10": [4.7, 6.2, 7.2], "optB88-vdW": [7.0, 8.0, 8.8], "RPBE": [9.5, 10.1, 10.5], "range": [4.8, 3.9, 3.3], "range_without_RPBE": [2.3, 1.8, 1.6]}}}, "in_rev-vdW-DF2": {"apart": {"Ru(acac)(CO)2*": "Ru to 2 Ru and 1 Si; C to 1 Ru (×3)", "Ru(acac)(CO)*": "Ru to 2 Ru and 2 Si; C to 1 Ru (×2)", "CO*": "C to 1 Ru"}, "along_the_path": {"before": {"eV_against_the_top_on_the_structures_mesh": -0.54, "parting_Ru1–C18_Å": 2.0, "bonded": "Ru to 2 Ru and 1 Si; C to 1 Ru (×2)"}, "top": {"eV_against_the_top_on_the_structures_mesh": 0.0, "parting_Ru1–C18_Å": 2.72, "bonded": "Ru to 1 Ru and 2 Si; C to 1 Ru (×2)"}, "after": {"eV_against_the_top_on_the_structures_mesh": -0.11, "parting_Ru1–C18_Å": 3.68, "bonded": "Ru to 2 Ru and 2 Si; C to 1 Ru (×2)"}}, "at_the_top": {"bonds_to_the_slab_Å": {"Ru1–Si(s)": [2.29, 2.87], "Ru1–Ru(s)": [2.75], "C16–Ru(s)": [2.05], "C18–Ru(s)": [1.91]}, "own_bonds_Å": {"C2–C6": 1.5, "Ru1–O7": 2.03, "C6–O7": 1.29, "C6–C8": 1.4, "C8–C10": 1.4, "C10–C11": 1.5, "Ru1–O15": 2.03, "C10–O15": 1.29, "Ru1–C16": 1.99, "C16–O17": 1.18, "C18–O19": 1.16}, "bader_charge_e": -0.72, "bader_charges_e": {"Ru1": 0.39, "C2": 0.02, "C6": 0.72, "O7": -1.07, "C8": -0.04, "C10": 0.73, "C11": 0.02, "O15": -1.09, "C16": 0.74, "O17": -1.09, "C18": 0.85, "O19": -1.1}, "work_function_eV": {"clean": 5.13, "with_it": 4.79}, "d_band_centre_of_the_bonded_atoms_when_clean_eV": -1.32, "largest_move_of_a_slab_atom_Å": 0.3, "wavenumbers_cm-1": "61i 30 45 60 63 75 93 95 99 110 146 152 162 187 226 249 265 283 344 390 412 418 434 441 454 473 526 600 644 669 781 930 936 1000 1009 1012 1016 1176 1261 1343 1344 1357 1409 1413 1421 1431 1512 1512 1787 1931 2919 2936 2995 3003 3053 3055 3112", "structure_Å": "Ru1 0.00 0.00 1.89; C2 3.69 -0.46 4.06; H3 4.34 -0.39 3.17; H4 4.10 -1.21 4.74; H5 3.70 0.53 4.54; C6 2.30 -0.80 3.60; O7 1.72 0.15 2.96; C8 1.76 -2.07 3.85; H9 2.38 -2.78 4.39; C10 0.46 -2.46 3.52; C11 -0.07 -3.80 3.95; H12 -0.95 -3.65 4.60; H13 0.68 -4.39 4.48; H14 -0.42 -4.35 3.06; O15 -0.38 -1.75 2.85; C16 -0.31 1.96 2.00; O17 -0.42 2.68 2.93; C18 -2.71 0.09 2.03; O19 -3.00 0.13 3.15; Si(s) 2.01 0.87 0.04; Si(s) -0.25 -0.95 -0.18; Ru(s) -0.34 1.92 -0.06; Ru(s) -2.62 0.03 0.12"}}, "notes": ["Whatever has over nine atoms other than H is in a wider cell than the rest. Each energy is taken against its own cell's clean slab."], "run_times": ["a search for a fragment's poses with the learned potential PET-MAD (131 atoms): 1,262 s on 16 vCPUs (Intel Xeon).", "a search for a step's saddles with the learned potential PET-MAD (131 atoms): 992 s on 16 vCPUs (AMD EPYC).", "rev-vdW-DF2 search for a saddle and its ends in our DFT code, with the learned potential PET-MAD choosing the steps (131 atoms): 5,631 s on 16 vCPUs (Intel Xeon).", "rev-vdW-DF2 relaxation of a slab in our DFT code (112 atoms): 51 s on 16 vCPUs (AMD EPYC).", "rev-vdW-DF2 single point on a slab in our DFT code, with a search for lower electronic states, 3 runs (112 to 131 atoms): 32 to 897 s each on 16 vCPUs (AMD EPYC).", "r²SCAN+rVV10 single point on a slab in our DFT code, with a search for lower electronic states, 2 runs (112 to 131 atoms): 232 to 274 s each on 16 vCPUs (AMD EPYC).", "optB88-vdW single point on a slab in our DFT code, with a search for lower electronic states, 2 runs (112 to 131 atoms): 64 to 147 s each on 16 vCPUs (AMD EPYC, Intel Xeon).", "RPBE single point on a slab in our DFT code, with a search for lower electronic states, 2 runs (112 to 131 atoms): 51 to 89 s each on 16 vCPUs (AMD EPYC).", "searches for saddles and their ends with a learned potential, and not DFT (131 atoms): 18 s on one shared H100.", "rev-vdW-DF2 force constants of an adsorbate by finite differences in our DFT code, 4 runs (131 atoms): 660 to 3,349 s each on 16 vCPUs (AMD EPYC, Intel Xeon)."]}